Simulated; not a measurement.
{"formula": "C6H13Cl3CoN2", "space_group": "P2_1", "property": "refractive index and optical absorption", "method": {"name": "r²SCAN+rVV10 by independent particles, moved to HSE06's gap, without excitons, local fields, phonons or spin–orbit coupling", "program": "dft", "known_error": "We have no test on magnets, and in our tests on 54 other crystals with direct gaps over 1.2 eV, it missed the refractive index measured below the gap by 3% on average."}, "notes": ["The onsets share the error of HSE06's gap. In our tests on 44 magnetic insulators of 3d metals, HSE06 missed the measured gap, mostly an edge of absorption, by 0.7 eV on average, and was usually too wide.", "Coordinates of k are in the reciprocal axes of the conventional cell.", "The remaining notes are on the crystal's structure and ground state.", "Without a U, the gap in r²SCAN+rVV10 of a compound with moments on an open d shell can be several times too narrow.", "r²SCAN+rVV10 can choose the wrong magnetic order, or give one to a crystal that really has none."], "caution": "Some of these results are doubtful; see the notes after them.", "structure": {"cell": {"a": 6.657, "b": 12.333, "c": 6.821, "beta": 117.36}, "sites": [["N", "2a", 0.0175, 0, 0.287], ["N", "2a", 0.233, 0.3386, 0.7565], ["H", "2a", 0.0232, 0.9426, 0.0013], ["H", "2a", 0.0329, 0.7683, 0.5233], ["H", "2a", 0.0447, 0.7486, 0.2701], ["H", "2a", 0.0526, 0.5616, 0.4644], ["H", "2a", 0.1235, 0.0654, 0.3082], ["H", "2a", 0.1867, 0.5424, 0.0436], ["H", "2a", 0.2549, 0.3106, 0.0693], ["H", "2a", 0.2326, 0.9319, 0.5932], ["H", "2a", 0.2583, 0.5925, 0.7398], ["H", "2a", 0.2359, 0.3969, 0.4705], ["H", "2a", 0.2943, 0.8947, 0.374], ["H", "2a", 0.447, 0.4086, 0.0599], ["H", "2a", 0.4615, 0.4444, 0.7224], ["Co", "2a", 0.4428, 0.2096, 0.8001], ["C", "2a", 0.0082, 0.8067, 0.3698], ["C", "2a", 0.1045, 0.4693, 0.9519], ["C", "2a", 0.1488, 0.5298, 0.6309], ["C", "2a", 0.1603, 0.9072, 0.4207], ["C", "2a", 0.2736, 0.3789, 0.9771], ["C", "2a", 0.281, 0.4269, 0.6361], ["Cl", "2a", 0.2084, 0.763, 0.9582], ["Cl", "2a", 0.2969, 0.078, 0.9203], ["Cl", "2a", 0.4345, 0.1668, 0.4767]], "relaxed_in": "r²SCAN+rVV10", "starting_structure": "a measured one from the Crystallography Open Database"}, "values": {"refractive_index_at_long_wavelengths": 1.62, "electronic_permittivity": 2.63, "refractive_index_at_589_nm": 1.64, "refractive_index_at_589_nm_by_polarisation": {"along b": 1.63, "at 17° from a": 1.64, "at 44° from c": 1.64}, "birefringence_at_long_wavelengths": 0.011, "birefringence_at_589_nm": 0.012, "abbe_number": 63, "onset_of_direct_absorption_at_1_per_μm_eV": 4.75, "onset_above_band_gap_eV": 0.05, "onset_of_direct_absorption_at_10_per_μm_eV": 6.56, "direct_absorption_at_589_nm_per_μm": 0, "efficiency_of_an_ideal_solar_cell_0.5_μm_thick_by_direct_absorption_percent": 0.0}, "ground_state": {"method": "r²SCAN+rVV10", "program": "dft", "energy_above_hull_meV_per_atom": 145, "magnetic_order": "ferromagnetic", "kind_of_order_is_decided_in_this_method": false}, "notes_on_the_results": {"notes": ["Every transition is moved up by 2.57 eV, which makes the least direct gap 4.73 eV, as in HSE06. The band gap in HSE06 is 4.70 eV, and without phonons nothing is absorbed between the two.", "The transition across r²SCAN+rVV10's least direct gap, at the zone-boundary point k = (0.5, 0, 0), is forbidden or nearly so: its Kane energy 2|p|²/m is under 0.01 eV. No transition at that point up to 3.0 eV higher has a mean Kane energy of 1 eV.", "The polarisations' onsets lie close together: their spread, from where one reaches 1 per μm to where all do, is 0.06 eV.", "Up to 12 eV, the mean ε₂, smoothed by 0.1 eV, has peaks of 0.21 at 5.3 eV, 0.64 at 6.6 eV, 1.1 at 7.9 eV and 0.95 at 8.5 eV.", "The shift exceeds the gap that it corrects, so the strength of the absorption near the edge is uncertain. Where that absorption is strong, the index is uncertain too, even at long wavelengths. In a magnet one shift for all transitions is crude, and those within an ion's own shell, which colour many such crystals, are missing.", "The remaining notes are on the crystal's structure and ground state.", "The magnetic order is undecided, since the lowest states are too close to rank with confidence.", "The gap depends on the order: in r²SCAN+rVV10 and on the same k-points, another state, with opposed spins and no net moment, has a gap that is 0.06 eV wider."]}, "run_times": {"this_property": ["HSE06 single point with band energies (50 atoms, 18 k-points, bands at 8 k-points, spin-polarised): 2.2 min on 16 vCPUs (AMD EPYC).", "r²SCAN+rVV10 single point with independent-particle optics (50 atoms, 108 k-points, 54-point k-mesh for the optics, 219 bands, k·p interpolation between the k-points, spin-polarised): 2.7 min on 16 vCPUs (AMD EPYC).", "r²SCAN+rVV10 single point with independent-particle optics (50 atoms, 108 k-points, 1 k-point for the optics, 75 empty bands, spin-polarised): 2.7 min on 16 vCPUs (AMD EPYC).", "Together these used 2.0 vCPU-hours."]}}